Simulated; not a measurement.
{"series": "Films of MoPt2 (space group Immm) with diffuse faces", "what_changes": "the face and the current's direction", "about": "These values are gathered from the members' own records, and the series may have further members that aren't given here. A pair of members is compared in the methods that have both. The methods disagree on it if two put it in opposite orders, each by more than any stated margin, and it's otherwise too close to tell if one is within that margin. Signs are counted likewise. A percentage is null where the mean size is within the margin. Agreement between methods doesn't show that they're right.", "quantities": [{"quantity": "the resistivity at 10 nm and 295 K, in µΩ cm", "methods_and_checks": ["Plane-wave PAW DFT, on perfect crystals, each at its functional's own 0 K lattice. Each film or square line is a flawless single crystal at 295 K, with the bulk's bands, and with walls that are assumed to scatter every electron diffusely. Grain boundaries, liners, surface states and confinement are left out, so the narrowest widths only show that model's limit. It's solved in the relaxation-time approximation, in which each state takes the transport time of the nearest patch of the Fermi surface in the bulk's full Boltzmann solution for scattering by phonons. A mean is over 192 evenly spread orientations, as for long grains in series. This model passed its lab check on elemental metals' films. With diffuse faces the main method differed from 16 measured rises in resistivity of thin single-crystal films, of 6 elemental metals and nearly all from one laboratory, by 39% on average (12 too low), where our limit for passing is 50%, and gave about half of the one magnet's. It differed from 12 less certain values by a factor of 1.5 on average. An earlier study of this model missed a stricter limit on more films. Lines are unchecked. No compound has a firm check. The indices count a conventional cell whose a, b and c are 2.76, 3.95 and 8.31 Å. Its lattice has imaginary harmonic phonons at 295 K in r²SCAN, RPBE and r²SCAN with spin–orbit coupling, of up to 11i meV. Whether the real crystal keeps this structure wasn't calculated."], "members": [{"member": "(001), with the current along [100]", "PBEsol": 9.84}, {"member": "(001), with the current at right angles to [100]", "PBEsol": 22.2}, {"member": "(100), with the current along [010]", "PBEsol": 24.6}, {"member": "(100), with the current at right angles to [010]", "PBEsol": 33.6}, {"member": "(010), with the current along [100]", "PBEsol": 10.5}, {"member": "(010), with the current at right angles to [100]", "PBEsol": 33.9}, {"member": "(110), with the current along [1-11]", "PBEsol": 30.2}, {"member": "(110), with the current at right angles to [1-11]", "PBEsol": 23.3}, {"member": "(101), with the current along [010]", "PBEsol": 24.6}, {"member": "(101), with the current at right angles to [010]", "PBEsol": 32.0}, {"member": "(011), with the current along [100]", "PBEsol": 10.4}, {"member": "(011), with the current at right angles to [100]", "PBEsol": 30.7}, {"member": "(111), with the current along [1-10]", "PBEsol": 19.7}, {"member": "(111), with the current at right angles to [1-10]", "PBEsol": 32.5}]}]}